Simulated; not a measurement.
{"formula": "Mn3RhS6", "space_group": "R-3", "property": "a calculation that gave no result", "of": {"calculation": "the phonons' Boltzmann equation", "settings": {"functional": "r2SCAN", "temperature": 300, "grain": 100}}, "method": {"name": "the phonons' Boltzmann equation, for the crystal as relaxed in r²SCAN", "program": "dft"}, "notes": ["The remaining notes are on the crystal's structure and ground state.", "Without a U, r²SCAN can turn an insulating sulfide or selenide with moments into a metal, as r²SCAN did GaV₄S₈ in our tests, though most such metals had no gap in HSE06 either.", "r²SCAN can give a metal moments that are too large, or that the real one lacks, and can choose the wrong order."], "caution": "The crystal's structure or ground state is in some doubt; see the notes after the results.", "structure": {"cell": {"a": 6.02, "c": 16.695}, "sites": [["Mn", "3a", 0, 0, 0], ["Mn", "6c", 0, 0, 0.3256], ["Rh", "3b", 0, 0, 0.5], ["S", "18f", -0.0129, 0.3363, 0.7473]], "relaxed_in": "r²SCAN", "starting_structure": "a calculated one from the Alexandria database"}, "ground_state": {"method": "r²SCAN", "program": "dft", "energy_above_hull_meV_per_atom": 85, "magnetic_order": "antiferromagnetic", "kind_of_order_is_decided_in_this_method": false}, "notes_on_the_results": {"notes": ["The conductivity isn't settled, since in 1 of the first 2 pairs of displaced supercells the electrons settled with other magnetic moments than the crystal's at rest. The supercells have other k-points and another smearing than the ground state, which can change a metal's moments too.", "The remaining notes are on the crystal's structure and ground state.", "The magnetic order is undecided, since the lowest states are too close to rank with confidence.", "In its magnetic order, a distortion strains the crystal by up to 1.5%, which is averaged out in the structure that is given."]}, "run_times": {"this_calculation": ["Drawing of randomly displaced supercells: 2 s on 4 vCPUs (AMD EPYC).", "r²SCAN single point, 4 runs (spin-polarised): from 71 s (60 atoms, 3×3×3 k-mesh) to 1.8 min (100 atoms, 12 k-points) on 16 vCPUs (AMD EPYC), summing to 6.1 min.", "Together these used 98 vCPU-minutes."]}}